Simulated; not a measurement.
{"formula": "Fe2VS3", "space_group": "P2_1/m", "property": "one free layer's structure and bands, and the energy to peel it off the crystal", "method": {"name": "r²SCAN+rVV10, with HSE06 for the gap that is marked so", "program": "dft", "known_error": "Layers with moments or a Hubbard U are all but untested against measurement, and in our tests of r²SCAN+rVV10 on others its exfoliation energies lay within the wide scatter of measurements for three crystals and 35% under the one measurement for a fourth, the gaps of 11 monolayers were on average a fifth narrower than tunnelling spectra give on a substrate (which itself narrows them), and the ionisation energies of three dichalcogenides were within 0.15 eV of the usual values on a substrate, so that with the narrow gaps their affinities came out 0.4 to 0.6 eV too large, while wide-gap BN's ionisation energy was 1.5 eV too small. Those tests were all without HSE06."}, "notes": ["The gap is called direct or indirect in the zone of the layer's magnetic cell.", "X lies along the layer's a, and Y along its b.", "The layer's values leave out spin–orbit coupling.", "The free layer keeps the order of spins that it has within the crystal, and no other was tried.", "The shortest contact between the crystal's layers is S–S.", "The layer was relaxed with about 14 Å of vacuum between its images, keeping its symmetry, and wasn't tested for distortions or unstable vibrations. Its cell is converged to about 0.3% by its stress, with any steps made between relaxations in fixed cells.", "The space group and the ground state are the bulk crystal's, as are the sizes of the errors in the later notes, though their warnings about the method hold for the layer too.", "The remaining notes are on the crystal's structure and ground state.", "r²SCAN's large moments can open a gap in a chalcogenide or pnictide of Fe, Co or Ni that is really a metal, as FeSe is, though a real gap may also be over twice as wide.", "r²SCAN+rVV10 can choose the wrong magnetic order, or give one to a crystal that really has none.", "r²SCAN puts the magnetic metals Cr, Fe and Co too low in energy beside many of their compounds, so this crystal's energy above the hull may be too high."], "caution": "Some of these results are doubtful; see the notes after them.", "structure": {"free_layer": {"layer_group_in_its_standard_setting": "p2_1/m11", "cell": {"a": 3.441, "b": 21.326, "gamma": 90.0}, "columns": ["element", "x", "y", "height_Å", "moment_within_its_sphere_μB"], "atoms": [["Fe", 0.75, 0.4864, -0.77, -2.94], ["Fe", 0.75, 0.9864, -0.77, 2.94], ["Fe", 0.75, 0.2986, -0.193, -2.92], ["Fe", 0.75, 0.7986, -0.193, 2.92], ["Fe", 0.25, 0.2014, 0.193, 2.92], ["Fe", 0.25, 0.7014, 0.193, -2.92], ["Fe", 0.25, 0.0136, 0.77, 2.94], ["Fe", 0.25, 0.5136, 0.77, -2.94], ["V", 0.75, 0.1084, -0.16, -1.62], ["V", 0.75, 0.6084, -0.16, 1.62], ["V", 0.25, 0.3916, 0.16, 1.62], ["V", 0.25, 0.8916, 0.16, -1.62], ["S", 0.25, 0.0536, -1.548, 0.09], ["S", 0.25, 0.5536, -1.548, -0.09], ["S", 0.75, 0.3833, -1.506, -0.12], ["S", 0.75, 0.8833, -1.506, 0.12], ["S", 0.75, 0.2051, -1.338, 0.06], ["S", 0.75, 0.7051, -1.338, -0.06], ["S", 0.25, 0.2949, 1.338, -0.06], ["S", 0.25, 0.7949, 1.338, 0.06], ["S", 0.25, 0.1167, 1.506, 0.12], ["S", 0.25, 0.6167, 1.506, -0.12], ["S", 0.75, 0.4464, 1.548, -0.09], ["S", 0.75, 0.9464, 1.548, 0.09]], "relaxed_in": "r²SCAN+rVV10"}, "bulk_crystal": {"cell": {"a": 6.791, "b": 3.439, "c": 9.193, "beta": 97.53}, "sites": [["Fe", "2e", 0.063, 0.25, 0.4284], ["Fe", "2e", 0.6236, 0.25, 0.0847], ["V", "2e", 0.2306, 0.25, 0.7107], ["S", "2e", 0.5599, 0.25, 0.8334], ["S", "2e", 0.7172, 0.25, 0.4771], ["S", "2e", 0.9455, 0.25, 0.1781]], "relaxed_in": "r²SCAN+rVV10", "starting_structure": "a guess, made by putting other elements into a known structure and scaling its cell"}}, "values": {"exfoliation_energy_meV_per_Å2": 20.2, "exfoliation_energy_meV_per_atom": 62, "layer_band_gap_eV": 0.44, "layer_gap_is_direct": null, "layer_least_direct_gap_eV": 0.44, "layer_least_direct_gap_at": "Γ", "layer_band_gap_hse06_eV": 0.97, "layer_ionisation_energy_eV": 5.44, "layer_electron_affinity_eV": 5.0, "layer_magnetic_order": "antiferromagnetic", "layer_thickness_between_outermost_nuclei_Å": 3.1, "layer_strain_when_freed_percent": {"least": -0.2, "greatest": 0.1}, "layer_spacing_in_the_crystal_Å": 5.79, "shortest_contact_between_layers_Å": 3.49}, "ground_state": {"method": "r²SCAN+rVV10", "program": "dft", "energy_above_hull_meV_per_atom": 78, "magnetic_order": "antiferromagnetic"}, "notes_on_the_results": {"notes": ["Those differ slightly, which adds to the error of any difference between the runs, and can by itself fail a check.", "The layer's gap comes out indirect, with its valence top at Γ and its conduction bottom at Y, but by under 0.1 eV, too little for the method to settle.", "In HSE06, by the DFT code, at the same positions and without spin–orbit coupling, the layer's gap is 0.97 eV. That is from a start with the d or f orbitals filled another way, which ends 2 meV per atom below the usual start, with no atom moved. The crystal's gap in HSE06 is 0.89 eV.", "The cell given is the layer's magnetic one, with 2 times the area of its chemical cell."]}, "run_times": {"this_property": ["r²SCAN+rVV10 single point, 11 runs (24 atoms, spin-polarised): from 16 s (18 k-points, cell with vacuum) to 37 s (126 k-points) on 16 vCPUs, summing to 4.4 min.", "r²SCAN+rVV10 relaxation in a fixed cell, 4 runs (24 atoms, 18 k-points, spin-polarised, cell with vacuum): from 23 s (5 steps) to 38 s (6 steps) on 16 vCPUs (Intel Xeon), summing to 2.0 min.", "r²SCAN+rVV10 single point with band energies, 2 runs (24 atoms, 18 k-points, spin-polarised, cell with vacuum): 60 s (bands at 30 k-points) and 70 s (bands at 53 k-points) on 16 vCPUs (AMD EPYC).", "HSE06 single point with band energies, 2 runs (24 atoms, 5 k-points, bands at 6 k-points, spin-polarised, cell with vacuum): 2.1 to 2.6 min each on 32 vCPUs (Intel Xeon).", "HSE06 single point with band energies, 2 runs (24 atoms, 18 k-points, bands at 5 k-points, spin-polarised): 66 to 93 s each on 16 vCPUs (AMD EPYC).", "PBEsol+U single point, 2 runs (24 atoms, spin-polarised): 78 s (5 k-points, cell with vacuum) and 2.8 min (10 k-points) on 4 vCPUs.", "PBEsol+U single point (24 atoms, 5 k-points, spin-polarised, cell with vacuum): 56 s on 16 vCPUs (AMD EPYC).", "PBEsol+U search for the lowest filling of the orbitals, 2 runs (24 atoms, spin-polarised, light settings): 4.5 min (10 k-points) and 8.2 min (5 k-points, cell with vacuum) on 4 vCPUs.", "PBEsol+U single point, 2 runs (24 atoms, spin-polarised): 18 s (10 k-points) and 22 s (5 k-points, cell with vacuum) on 4 vCPUs.", "Together these used 6.9 vCPU-hours."]}}